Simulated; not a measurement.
{"defect": "a vacancy of Si", "place": "6.5 Å into the Si from interface 4, the lower (110) face of Si under SiO₂", "stack": "HfO₂/SiO₂ on Si(110)", "series": ["the Si vacancy in a stack of HfO₂/SiO₂ on Si(110), by its depth at interface 4, the lower (110) face of Si under SiO₂"], "model": "The clean cell has 290 atoms and is 10.9 × 11.5 Å in the plane. It repeats 15 Å of Si, 5 Å of amorphous SiO₂, 10 Å of amorphous HfO₂ and 5 Å of amorphous SiO₂, with no vacuum. The cell is a periodic stack of 15 Å of Si(110), at its own r²SCAN lattice in the plane, and 10 Å of amorphous HfO₂, of about 8.9 g/cm³, with 5 Å of amorphous SiO₂ between them on each side. The channel's two faces have 20 Si–O and 4 Si–H bonds. The film has just enough oxygen to close every shell. The learned potentials NEP89 and PET-MAD melted the film and cooled it over about 160 ps, with restraints that kept the faces' chosen bonds, the layers and a small dipole, and kept it from crystallising. It was chosen from several such quenches for a clean gap and a weak field in the channel, in r²SCAN. r²SCAN made and undid 24 defects in it, to let it settle, and relaxed its atoms and its period. A real interface has many local structures, and this is only one model.", "method": "Plane-wave PAW DFT in our DFT code, with waves that fade out about a cutoff of 510 eV and end at 561, the one k-point (¼, ¼, ¼) and 0.01 eV of Gaussian smearing. The meta-GGA r²SCAN and the screened hybrid HSE06 each relaxed all the atoms, at a fixed lattice. The learned potential PET-MAD, which knows no charge, relaxed 64 starts near this site and proposed 32 forms. Rough neutral single points, and then the relaxed states' orbitals, suggested which charges could be stable with the Fermi level between about -0.2 and 1.4 eV on HSE06's scale below. No charge past ±4 was tried, nor past ±2 in a cell that differs from the clean one only by an O atom or an added H. r²SCAN relaxed the likeliest forms, and some that were built by rule, with the charge +2, +1, 0, −1, −2, −3 or −4. In each charge that it held, it also relaxed any new form among the lowest two that another learned potential found from those forms and 32 or more distortions. That search had two rounds, whose starts and forms are counted together, repeats included. The second had more and other distortions, and handed up to twice as many forms to r²SCAN. HSE06 relaxed the lowest of them and further starts, with the charge +2, +1, 0, −1, −2 or −3. Each charge's lowest state was then solved again, in every functional, with a free spin and a search for lower electronic states. A charge counts only if it stays at the defect. Its periodic images are removed by this study's own solution of Komsa and Pasquarello's model, with a Gaussian charge and a fitted dipole between layers of calculated permittivity, lined up at the far atoms. As a check, HSE06 relaxed each state again in a cell of twice the area, without that search. A layer's band edges are calculated apart, in the same functional on a k-mesh, and lined up by the potential at its inner atoms. They are the bulk material's, and lack a thin layer's confinement, though a monolayer's are those of the lone sheet. A crystal's have r²SCAN's shift from spin–orbit coupling, which nothing else has, and a glass's lie in the tails of its bands. No energy has vibrations or temperature.", "known_errors": "Against 10 measured levels of dangling bonds at Si and SiC under SiO₂, HSE06 was 0.58 eV off on average (28% of the gap). That failed our check, as it did no better between like cases than predicting no change. On Si its +1/0 levels were on average 0.31 eV too low (28%), and its 0/−1 levels 0.13 eV too high (12%). On SiC those of a C adatom over a second-layer C, which may not be the measured centre, were 2.01 eV too high (62%). Against 46 measured levels of main-group defects in bulk crystals, placed in the middle of such stacks' channels, HSE06 gave a value for 43, and was 0.13 eV off on average (7% of the gap). That missed our marks, but beat predicting no change between like cases. Against 24 measured levels of transition metals placed likewise, HSE06 was 0.18 eV off on average (13% of the gap). That passed our check. Against 9 measured levels in insulators, which are less surely assigned, HSE06 gave a value for 7, and was 0.54 eV off on average (8% of the insulator's calculated gap), mostly too low. That missed our marks, but beat predicting no change between like cases. Against 36 measured valence offsets at insulators, HSE06 was 0.73 eV off on average (36% of their size), mostly too low. That missed our marks, but beat predicting no change between like cases. HSE06's isotropic hyperfine couplings were a median of 22% from 9 measured ones. That missed our marks, but beat predicting no change between like cases. This stack's HSE06 barrier for holes from Si into amorphous SiO₂, as a mean over its interfaces, is 0.91 eV (20%) under the median of 4 laboratories' measurements. This stack's HSE06 barrier for holes from amorphous HfO₂ into amorphous SiO₂, as a mean over its interfaces, is 0.26 eV (25%) under the median of 2 laboratories' measurements. This stack's HSE06 barrier for electrons from the valence edge of Si into amorphous SiO₂, as a mean over its interfaces, is 0.33 eV (8%) under the median of 2 laboratories' measurements. A 4×4 k-mesh moved r²SCAN's formation energies of seven defects by up to 0.03 eV (about 1%) in a stack on Si that is 12 Å wide, and a Si vacancy's by 0.18 eV (about 5%) in one of 11 Å. The search for forms had one round unless the method says two, and it can miss a lower one, above all in a glass. After one round, a harder search put some charge over 0.1 eV lower in r²SCAN in 18 of 70 random defects, by 0.55 eV on average (19% of those formation energies) and up to 1.3. After two, a third round did so in 8 of 50 others, by 0.47 eV on average (23% of those formation energies) and up to 1.0. A state with fewer than two unpaired electrons had our DFT code's light search for lower electronic states, and its standard one lowered none of 180 such states. In 139 defects, VASP's r²SCAN levels on the same structures differed by 0.02 eV on average (0.8% of the first layer's HSE06 gap).", "notes": ["In r²SCAN charge +2 lies 0.32 eV lower, by its relaxation alone, once the defect has moved to a site nearby, which isn't counted here.", "In r²SCAN charge +1 lies 0.39 eV lower, by its relaxation alone, once the defect has moved to a site nearby, which isn't counted here.", "In r²SCAN charge −1 lies 0.81 eV lower, by its relaxation alone, once the defect has moved to a site nearby, which isn't counted here.", "In r²SCAN charge −2 lies 0.62 eV lower, by its relaxation alone, once the defect has moved to a site nearby, which isn't counted here.", "At a level outside the gap of Si, one of the two charges would in time give its carrier to those bands. It stays at the defect here, since this thin cell's gap is wider or its own atoms hold it."], "conventions": "Edges, levels and orbitals count from each functional's own valence edge of Si, where that layer comes nearest to the defect. A formation energy has the Fermi level there, and exchanges atoms with Si. A solid element has its r²SCAN structure, a dense k-mesh, and no spin unless it's Cr, Mn, Fe, Co or Ni. Atoms keep their numbers in the clean stack. The near atoms' places count from the defect's centre, with z across the layers. Each is at its periodic image nearest that, so a bond may cross the cell's edge. An IAO charge is an atom's charge in our DFT code's intrinsic atomic orbitals. A distortion includes any shift of whole layers against each other, which so small a cell can exaggerate.", "the_site_in_the_clean_stack_in_HSE06": {"atoms": [{"atom": "Si37", "bonds_angstrom": ["Si 2.353", "Si 2.356", "Si 2.360", "Si 2.365"], "bond_angles_degrees": [107.6, 108.6, 109.1, 109.7, 110.0, 111.8], "iao_charge": 0.0}], "distances_between_its_neighbours_angstrom": [3.8, 3.83, 3.84, 3.86, 3.87, 3.9]}, "band_edges_eV": {"HSE06": {"Si": {"valence": 0.0, "conduction": 1.13}, "amorphous HfO₂": {"valence": -2.57, "conduction": 2.99}, "amorphous SiO₂": {"valence": -3.57, "conduction": 3.9}}, "HISS": {"Si": {"valence": 0.0, "conduction": 1.41}, "amorphous HfO₂": {"valence": -2.93, "conduction": 3.42}, "amorphous SiO₂": {"valence": -4.05, "conduction": 4.49}}, "TASK": {"Si": {"valence": 0.0, "conduction": 1.0}, "amorphous HfO₂": {"valence": -2.32, "conduction": 3.0}, "amorphous SiO₂": {"valence": -3.35, "conduction": 5.15}}, "r²SCAN": {"Si": {"valence": 0.0, "conduction": 0.76}, "amorphous HfO₂": {"valence": -2.08, "conduction": 2.36}, "amorphous SiO₂": {"valence": -3.0, "conduction": 3.37}}, "G₀W₀ from HSE06, in the bulk crystal, on HSE06's scale, with no like correction to the defect's levels": {"known_error": "G₀W₀'s edges aren't shown to be better than the hybrids'. It has no vertex terms or vibrations, its gap of Si is 1.41 eV, or 26% over the 1.12 measured at room temperature, and a start from r²SCAN made seven crystals' gaps 6 to 15% narrower.", "Si": {"valence": -0.55, "conduction": 0.86}}}, "lowest held charges as the Fermi level rises through the gap of Si": {"HSE06": ["+1", "0", "−1", "−2"], "HISS": ["+1", "0", "−1", "−2"], "TASK": ["0", "−1", "−2"], "r²SCAN": ["0", "−1", "−2"]}, "charge_transition_levels": [{"charges": "+2/+1", "eV": {"HSE06": -0.17, "HISS": -0.08, "TASK": -0.47, "r²SCAN": -0.31}, "against Si": {"under the valence edge": ["HSE06", "HISS", "TASK", "r²SCAN"]}, "in_HSE06": {"both_charges_can_be_the_lowest": true, "mass_weighted_distortion_angstrom_root_u": 2.7, "from the edges of Si, eV": {"over_valence": -0.17, "under_conduction": 1.29}, "from the edges of amorphous HfO₂, eV": {"over_valence": 2.4, "under_conduction": 3.16}, "from the edges of amorphous SiO₂, eV": {"over_valence": 3.41, "under_conduction": 4.07}, "at the fixed atoms of charge +2": {"vertical_level_eV": 0.03, "relaxation_energy_eV": 0.2}, "at the fixed atoms of charge +1": {"vertical_level_eV": -0.4, "relaxation_energy_eV": 0.23}, "eV in a cell of twice the area": -0.17}}, {"charges": "+1/0", "eV": {"HSE06": 0.05, "HISS": 0.36, "TASK": -0.21, "r²SCAN": -0.06}, "against Si": {"in the gap": ["HSE06", "HISS"], "under the valence edge": ["TASK", "r²SCAN"]}, "in_HSE06": {"both_charges_can_be_the_lowest": true, "from the edges of Si, eV": {"over_valence": 0.05, "under_conduction": 1.07}, "from the edges of amorphous HfO₂, eV": {"over_valence": 2.62, "under_conduction": 2.93}, "from the edges of amorphous SiO₂, eV": {"over_valence": 3.63, "under_conduction": 3.84}, "at the fixed atoms of charge +1": {"vertical_level_eV": 0.28, "relaxation_energy_eV": 0.23}, "eV in a cell of twice the area": 0.02}}, {"charges": "0/−1", "eV": {"HSE06": 0.7, "HISS": 0.91, "TASK": 0.54, "r²SCAN": 0.45}, "against Si": {"in the gap": ["HSE06", "HISS", "TASK", "r²SCAN"]}, "in_HSE06": {"both_charges_can_be_the_lowest": true, "from the edges of Si, eV": {"over_valence": 0.7, "under_conduction": 0.42}, "from the edges of amorphous HfO₂, eV": {"over_valence": 3.27, "under_conduction": 2.28}, "from the edges of amorphous SiO₂, eV": {"over_valence": 4.28, "under_conduction": 3.19}, "at the fixed atoms of charge 0": {"vertical_level_eV": 0.95, "relaxation_energy_eV": 0.24}, "at the fixed atoms of charge −1": {"vertical_level_eV": 0.5, "relaxation_energy_eV": 0.2}, "eV in a cell of twice the area": 0.72}}, {"charges": "−1/−2", "eV": {"HSE06": 0.88, "HISS": 1.25, "TASK": 0.83, "r²SCAN": 0.69}, "against Si": {"in the gap": ["HSE06", "HISS", "TASK", "r²SCAN"]}, "in_HSE06": {"both_charges_can_be_the_lowest": true, "mass_weighted_distortion_angstrom_root_u": 11.7, "note": "The two charges differ in their bonds, so the distortion and any relaxation energy include that rebonding, which may have a barrier.", "from the edges of Si, eV": {"over_valence": 0.88, "under_conduction": 0.24}, "from the edges of amorphous HfO₂, eV": {"over_valence": 3.45, "under_conduction": 2.1}, "from the edges of amorphous SiO₂, eV": {"over_valence": 4.46, "under_conduction": 3.02}, "at the fixed atoms of charge −1": {"vertical_level_eV": 1.26, "relaxation_energy_eV": 0.37}, "at the fixed atoms of charge −2": {"vertical_level_eV": 0.61, "relaxation_energy_eV": 0.27}, "eV in a cell of twice the area": 0.92}}], "U = E(q+1) + E(q−1) − 2E(q), in eV, by q": {"+1": {"HSE06": 0.22, "HISS": 0.44, "TASK": 0.27, "r²SCAN": 0.24}, "0": {"HSE06": 0.65, "HISS": 0.54, "TASK": 0.75, "r²SCAN": 0.51}, "−1": {"HSE06": 0.18, "HISS": 0.34, "TASK": 0.29, "r²SCAN": 0.24}}, "charge_states": [{"charge": "+2", "formation_energy_eV": {"HSE06": 4.18, "HISS": 4.31, "r²SCAN": 4.32}, "in_HSE06": {"net_spin_moment_mu_B": 0, "atoms": [{"atom": "Si44", "bonds_angstrom": {"Si42": 2.357, "Si33": 2.359, "Si59": 2.41}, "bond_angles_degrees": [103.6, 104.0, 109.3], "iao_charge": -0.02, "iao_charge_in_the_clean_stack": 0.0}, {"atom": "Si29", "bonds_angstrom": {"Si18": 2.339, "Si27": 2.381, "Si28": 2.446}, "bond_angles_degrees": [101.3, 101.9, 104.9], "iao_charge": -0.05, "iao_charge_in_the_clean_stack": 0.0}, {"atom": "Si49", "bonds_angstrom": {"Si50": 2.317, "Si53": 2.317, "Si66": 2.341}, "bond_angles_degrees": [116.6, 116.8, 116.9], "iao_charge": 0.17, "iao_charge_in_the_clean_stack": 0.0}, {"atom": "Si45", "bonds_angstrom": {"Si56": 2.324, "Si34": 2.333, "Si40": 2.337}, "bond_angles_degrees": [116.6, 117.2, 117.5], "iao_charge": 0.2, "iao_charge_in_the_clean_stack": 0.0}], "distances_across_the_defect_angstrom": {"Si44–Si29": 3.14, "Si29–Si49": 3.9, "Si29–Si45": 4.04, "Si44–Si49": 4.08, "Si44–Si45": 4.09, "Si49–Si45": 4.51}, "largest_move_of_a_host_atom_angstrom": {"within 5 Å": 0.42, "beyond": 0.21}, "localised_orbitals": [{"eV": 0.04, "spin": "both", "filling": 0.0, "share_on_the_near_atoms": 0.65, "largest_shares": {"Si45": 0.26, "Si49": 0.1, "Si29": 0.06, "Si44": 0.05}}, {"eV": 0.23, "spin": "both", "filling": 0.0, "share_on_the_near_atoms": 0.64, "largest_shares": {"Si49": 0.29, "Si45": 0.11, "Si29": 0.05}}, {"eV": 0.53, "spin": "both", "filling": 0.0, "share_on_the_near_atoms": 0.66, "largest_shares": {"Si44": 0.2, "Si29": 0.16, "Si45": 0.06, "Si59": 0.05}}], "included_correction_for_periodic_images_eV": -0.2, "near_atoms_angstrom": {"Si29": [1.14, 0.2, -1.7], "Si44": [-1.16, 1.78, -0.24], "Si49": [1.61, -0.02, 2.17], "Si45": [-1.59, -2.28, -0.05], "Si59": [-2.57, 1.82, 1.71], "Si28": [2.56, -1.78, -1.84], "Si18": [-0.08, 0.04, -3.69], "Si42": [0.06, 3.79, -0.1], "Si53": [2.79, 1.95, 1.82], "Si56": [-2.73, -1.94, 1.95], "Si33": [-2.68, 1.92, -2.03], "Si50": [2.77, -2.0, 1.83], "Si66": [0.02, -0.01, 3.88], "Si27": [2.7, 1.96, -2.07], "Si40": [0.04, -3.95, -0.06], "Si34": [-2.79, -1.94, -2.03], "Si71": [-1.27, 1.92, 3.66]}}, "change of HSE06's formation energy in a cell of twice the area, eV": 0.09}, {"charge": "+1", "formation_energy_eV": {"HSE06": 4.01, "HISS": 4.23, "r²SCAN": 4.01}, "in_HSE06": {"net_spin_moment_mu_B": 1, "atoms": [{"atom": "Si44", "bonds_angstrom": {"Si42": 2.355, "Si33": 2.375, "Si59": 2.451}, "bond_angles_degrees": [99.8, 101.4, 107.6], "iao_charge": 0.0, "iao_charge_in_the_clean_stack": 0.0}, {"atom": "Si29", "bonds_angstrom": {"Si18": 2.346, "Si27": 2.386, "Si28": 2.488}, "bond_angles_degrees": [98.6, 99.4, 103.9], "iao_charge": -0.04, "iao_charge_in_the_clean_stack": 0.0}, {"atom": "Si49", "bonds_angstrom": {"Si50": 2.313, "Si53": 2.322, "Si66": 2.341}, "bond_angles_degrees": [117.0, 117.0, 117.2], "iao_charge": 0.19, "iao_charge_in_the_clean_stack": 0.0}, {"atom": "Si45", "bonds_angstrom": {"Si56": 2.334, "Si40": 2.344, "Si34": 2.354}, "bond_angles_degrees": [110.7, 111.5, 111.6], "iao_charge": -0.04, "iao_charge_in_the_clean_stack": 0.0}], "distances_across_the_defect_angstrom": {"Si44–Si29": 2.89, "Si29–Si45": 3.75, "Si44–Si45": 3.79, "Si29–Si49": 3.87, "Si44–Si49": 4.04, "Si49–Si45": 4.24}, "largest_move_of_a_host_atom_angstrom": {"within 5 Å": 0.48, "beyond": 0.21}, "hirshfeld_spins": {"Si45": 0.47}, "hyperfine_couplings_MHz": [{"atom": "Si45", "isotope": "Si-29", "isotropic": -250.5, "principal_values": [-369.0, -191.6, -191.0]}, {"atom": "Si29", "isotope": "Si-29", "isotropic": -59.3, "principal_values": [-68.1, -56.0, -53.9]}, {"atom": "Si47", "isotope": "Si-29", "isotropic": -36.5, "principal_values": [-44.1, -33.2, -32.1]}, {"atom": "Si44", "isotope": "Si-29", "isotropic": -38.8, "principal_values": [-41.2, -38.1, -37.2]}], "localised_orbitals": [{"eV": -0.39, "spin": "up", "filling": 1.0, "share_on_the_near_atoms": 0.61, "largest_shares": {"Si45": 0.3, "Si29": 0.05}}, {"eV": 0.33, "spin": "down", "filling": 0.0, "share_on_the_near_atoms": 0.62, "largest_shares": {"Si49": 0.35}}, {"eV": 0.39, "spin": "up", "filling": 0.0, "share_on_the_near_atoms": 0.62, "largest_shares": {"Si49": 0.39}}, {"eV": 0.8, "spin": "down", "filling": 0.0, "share_on_the_near_atoms": 0.67, "largest_shares": {"Si45": 0.19, "Si29": 0.13, "Si44": 0.09, "Si28": 0.04}}], "included_correction_for_periodic_images_eV": -0.07, "near_atoms_angstrom": {"Si29": [1.07, 0.28, -1.64], "Si44": [-1.05, 1.72, -0.29], "Si45": [-1.4, -2.04, -0.03], "Si49": [1.62, -0.04, 2.18], "Si59": [-2.52, 1.78, 1.66], "Si28": [2.52, -1.73, -1.81], "Si18": [-0.08, 0.06, -3.67], "Si42": [0.05, 3.8, -0.11], "Si53": [2.78, 1.94, 1.81], "Si33": [-2.66, 1.92, -2.03], "Si56": [-2.71, -1.98, 1.9], "Si66": [0.01, -0.03, 3.88], "Si50": [2.78, -2.02, 1.83], "Si34": [-2.75, -1.94, -1.96], "Si40": [0.0, -3.92, -0.05], "Si27": [2.69, 1.98, -2.08], "Si71": [-1.26, 1.9, 3.63]}}, "change of HSE06's formation energy in a cell of twice the area, eV": 0.08}, {"charge": "0", "formation_energy_eV": {"HSE06": 4.06, "HISS": 4.6, "r²SCAN": 3.95}, "in_HSE06": {"net_spin_moment_mu_B": 0, "atoms": [{"atom": "Si44", "bonds_angstrom": {"Si42": 2.352, "Si33": 2.359, "Si59": 2.485}, "bond_angles_degrees": [98.4, 101.5, 107.8], "iao_charge": 0.0, "iao_charge_in_the_clean_stack": 0.0}, {"atom": "Si29", "bonds_angstrom": {"Si18": 2.328, "Si27": 2.371, "Si28": 2.516}, "bond_angles_degrees": [98.4, 98.8, 105.0], "iao_charge": -0.03, "iao_charge_in_the_clean_stack": 0.0}, {"atom": "Si49", "bonds_angstrom": {"Si50": 2.352, "Si66": 2.371, "Si53": 2.494}, "bond_angles_degrees": [100.5, 101.9, 110.2], "iao_charge": 0.0, "iao_charge_in_the_clean_stack": 0.0}, {"atom": "Si45", "bonds_angstrom": {"Si56": 2.356, "Si40": 2.367, "Si34": 2.514}, "bond_angles_degrees": [99.0, 100.5, 108.7], "iao_charge": -0.02, "iao_charge_in_the_clean_stack": 0.0}], "distances_across_the_defect_angstrom": {"Si44–Si29": 2.82, "Si49–Si45": 2.98, "Si29–Si49": 3.51, "Si29–Si45": 3.61, "Si44–Si45": 3.62, "Si44–Si49": 3.65}, "largest_move_of_a_host_atom_angstrom": {"within 5 Å": 0.54, "beyond": 0.25}, "localised_orbitals": [{"eV": 0.94, "spin": "both", "filling": 0.0, "share_on_the_near_atoms": 0.65, "largest_shares": {"Si49": 0.17, "Si45": 0.16, "Si34": 0.06, "Si53": 0.05}}, {"eV": 1.15, "spin": "both", "filling": 0.0, "share_on_the_near_atoms": 0.62, "largest_shares": {"Si44": 0.16, "Si29": 0.14, "Si59": 0.06, "Si28": 0.05}}], "included_correction_for_periodic_images_eV": 0.0, "near_atoms_angstrom": {"Si29": [1.06, 0.4, -1.69], "Si44": [-1.01, 1.78, -0.36], "Si49": [1.1, -0.34, 1.74], "Si45": [-1.05, -1.78, 0.27], "Si59": [-2.51, 1.76, 1.62], "Si28": [2.52, -1.65, -1.79], "Si53": [2.56, 1.68, 1.72], "Si34": [-2.54, -1.78, -1.75], "Si18": [-0.05, 0.14, -3.72], "Si66": [-0.01, -0.11, 3.83], "Si42": [0.05, 3.86, -0.12], "Si40": [0.03, -3.87, 0.01], "Si50": [2.72, -2.04, 1.86], "Si56": [-2.69, -1.99, 1.94], "Si33": [-2.66, 2.0, -2.03], "Si27": [2.72, 2.03, -2.11], "Si71": [-1.28, 1.83, 3.62]}}, "change of HSE06's formation energy in a cell of twice the area, eV": 0.05, "higher_forms_without_the_electronic_search": {"r²SCAN": [{"eV_higher": 0.16, "net_spin_moment_mu_B": 0}, {"eV_higher": 0.3, "net_spin_moment_mu_B": 0}]}}, {"charge": "−1", "formation_energy_eV": {"HSE06": 4.77, "HISS": 5.51, "r²SCAN": 4.4}, "in_HSE06": {"net_spin_moment_mu_B": 1, "atoms": [{"atom": "Si44", "bonds_angstrom": {"Si42": 2.362, "Si33": 2.378, "Si59": 2.484}, "bond_angles_degrees": [97.3, 99.6, 106.7], "iao_charge": 0.04, "iao_charge_in_the_clean_stack": 0.0}, {"atom": "Si29", "bonds_angstrom": {"Si18": 2.342, "Si27": 2.391, "Si28": 2.519}, "bond_angles_degrees": [97.1, 97.5, 103.6], "iao_charge": 0.01, "iao_charge_in_the_clean_stack": 0.0}, {"atom": "Si49", "bonds_angstrom": {"Si50": 2.343, "Si66": 2.355, "Si53": 2.394}, "bond_angles_degrees": [104.2, 105.6, 108.0], "iao_charge": -0.13, "iao_charge_in_the_clean_stack": 0.0}, {"atom": "Si45", "bonds_angstrom": {"Si56": 2.351, "Si40": 2.365, "Si34": 2.414}, "bond_angles_degrees": [101.5, 103.2, 104.9], "iao_charge": -0.17, "iao_charge_in_the_clean_stack": 0.0}], "distances_across_the_defect_angstrom": {"Si44–Si29": 2.71, "Si49–Si45": 3.39, "Si29–Si49": 3.45, "Si29–Si45": 3.49, "Si44–Si45": 3.52, "Si44–Si49": 3.6}, "largest_move_of_a_host_atom_angstrom": {"within 5 Å": 0.58, "beyond": 0.24}, "hirshfeld_spins": {"Si49": 0.27, "Si45": 0.2, "Si34": 0.06, "Si53": 0.05}, "hyperfine_couplings_MHz": [{"atom": "Si49", "isotope": "Si-29", "isotropic": -386.9, "principal_values": [-449.5, -356.9, -354.3]}, {"atom": "Si45", "isotope": "Si-29", "isotropic": -338.9, "principal_values": [-382.7, -319.1, -314.9]}, {"atom": "Si34", "isotope": "Si-29", "isotropic": -51.5, "principal_values": [-62.5, -47.1, -45.0]}, {"atom": "Si65", "isotope": "Si-29", "isotropic": -44.3, "principal_values": [-52.1, -40.8, -39.9]}], "localised_orbitals": [{"eV": 0.03, "spin": "up", "filling": 1.0, "share_on_the_near_atoms": 0.55, "largest_shares": {"Si45": 0.13, "Si49": 0.07, "Si29": 0.07, "Si44": 0.04}}, {"eV": 0.26, "spin": "down", "filling": 1.0, "share_on_the_near_atoms": 0.66, "largest_shares": {"Si45": 0.18, "Si49": 0.12, "Si29": 0.06, "Si44": 0.05}}, {"eV": 0.5, "spin": "up", "filling": 1.0, "share_on_the_near_atoms": 0.68, "largest_shares": {"Si49": 0.21, "Si45": 0.2, "Si34": 0.05, "Si53": 0.05}}, {"eV": 1.28, "spin": "down", "filling": 0.0, "share_on_the_near_atoms": 0.66, "largest_shares": {"Si49": 0.2, "Si45": 0.15, "Si53": 0.05, "Si34": 0.04}}, {"eV": 1.44, "spin": "up", "filling": 0.0, "share_on_the_near_atoms": 0.59, "largest_shares": {"Si44": 0.16, "Si29": 0.15, "Si28": 0.06, "Si59": 0.06}}, {"eV": 1.48, "spin": "down", "filling": 0.0, "share_on_the_near_atoms": 0.59, "largest_shares": {"Si44": 0.14, "Si29": 0.13, "Si59": 0.06, "Si28": 0.05}}], "included_correction_for_periodic_images_eV": -0.04, "near_atoms_angstrom": {"Si29": [1.01, 0.36, -1.62], "Si44": [-0.98, 1.7, -0.35], "Si45": [-1.17, -1.79, 0.07], "Si49": [1.26, -0.14, 1.79], "Si59": [-2.48, 1.74, 1.62], "Si28": [2.49, -1.67, -1.77], "Si18": [-0.07, 0.1, -3.68], "Si53": [2.68, 1.78, 1.81], "Si34": [-2.66, -1.9, -1.82], "Si66": [0.06, -0.07, 3.81], "Si42": [0.05, 3.82, -0.11], "Si56": [-2.67, -2.0, 1.87], "Si40": [-0.03, -3.85, -0.02], "Si50": [2.74, -1.96, 1.88], "Si33": [-2.66, 1.94, -2.02], "Si27": [2.69, 1.99, -2.07], "Si71": [-1.24, 1.85, 3.62]}}, "change of HSE06's formation energy in a cell of twice the area, eV": 0.06, "higher_forms_without_the_electronic_search": {"HSE06": [{"eV_higher": 0.06, "net_spin_moment_mu_B": 1, "new_bonds_angstrom": {"Si29–Si49": 2.4, "Si44–Si49": 2.54, "Si45–Si49": 2.58}, "broken_bonds_angstrom": {"Si49–Si50": 2.8, "Si49–Si53": 2.73, "Si49–Si66": 3.51}}], "r²SCAN": [{"eV_higher": 0.07, "net_spin_moment_mu_B": 1, "new_bonds_angstrom": {"Si29–Si49": 2.4, "Si44–Si49": 2.53, "Si45–Si49": 2.57}, "broken_bonds_angstrom": {"Si49–Si50": 2.85, "Si49–Si53": 2.78, "Si49–Si66": 3.55}}, {"eV_higher": 0.12, "net_spin_moment_mu_B": 1}, {"eV_higher": 0.69, "net_spin_moment_mu_B": 1, "new_bonds_angstrom": {"Si1–Si29": 2.38, "Si18–Si44": 2.58}, "broken_bonds_angstrom": {"Si1–Si18": 3.42}}]}}, {"charge": "−2", "formation_energy_eV": {"HSE06": 5.65, "HISS": 6.76, "r²SCAN": 5.08}, "in_HSE06": {"net_spin_moment_mu_B": 0, "atoms": [{"atom": "Si44", "bonds_angstrom": {"Si42": 2.348, "Si59": 2.362, "Si33": 2.424, "Si49": 2.628}, "bond_angles_degrees": [100.3, 101.1, 105.4, 108.7, 110.8, 129.1], "iao_charge": -0.07, "iao_charge_in_the_clean_stack": 0.0}, {"atom": "Si29", "bonds_angstrom": {"Si28": 2.345, "Si27": 2.354, "Si18": 2.356, "Si49": 2.456}, "bond_angles_degrees": [101.7, 102.7, 105.4, 108.7, 110.5, 126.7], "iao_charge": -0.05, "iao_charge_in_the_clean_stack": 0.0}, {"atom": "Si49", "bonds_angstrom": {"Si29": 2.456, "Si53": 2.611, "Si50": 2.624, "Si44": 2.628}, "bond_angles_degrees": [84.1, 89.2, 95.7, 98.8, 99.8, 170.9], "iao_charge": 0.09, "iao_charge_in_the_clean_stack": 0.0}, {"atom": "Si45", "bonds_angstrom": {"Si40": 2.36, "Si56": 2.377, "Si34": 2.428}, "bond_angles_degrees": [100.3, 100.6, 108.1], "iao_charge": -0.09, "iao_charge_in_the_clean_stack": 0.0}, {"atom": "Si66", "bonds_angstrom": {"Si71": 2.34, "Si68": 2.352, "Si77": 2.381}, "bond_angles_degrees": [100.4, 102.5, 106.2], "iao_charge": -0.24, "iao_charge_in_the_clean_stack": 0.01}], "distances_across_the_defect_angstrom": {"Si29–Si49": 2.46, "Si44–Si49": 2.63, "Si49–Si45": 2.66, "Si44–Si45": 3.57, "Si44–Si29": 3.57, "Si29–Si45": 3.63}, "new_bonds_angstrom": {"Si29–Si49": 2.46, "Si44–Si49": 2.63}, "broken_bonds_angstrom": {"Si49–Si66": 3.03}, "largest_move_of_a_host_atom_angstrom": {"within 5 Å": 1.37, "beyond": 0.26}, "localised_orbitals": [{"eV": 0.52, "spin": "both", "filling": 1.0, "share_on_the_near_atoms": 0.58, "largest_shares": {"Si66": 0.14, "Si53": 0.12, "Si45": 0.1, "Si49": 0.06}}, {"eV": 0.66, "spin": "both", "filling": 1.0, "share_on_the_near_atoms": 0.52, "largest_shares": {"Si66": 0.15, "Si50": 0.08, "Si44": 0.07, "Si49": 0.05}}, {"eV": 1.7, "spin": "both", "filling": 0.0, "share_on_the_near_atoms": 0.54, "largest_shares": {"Si49": 0.13, "Si44": 0.07, "Si50": 0.07, "Si45": 0.07}}], "included_correction_for_periodic_images_eV": -0.22, "near_atoms_angstrom": {"Si49": [0.78, 0.02, 0.69], "Si44": [-1.08, 1.78, 0.1], "Si45": [-1.09, -1.79, 0.13], "Si29": [1.49, 0.04, -1.66], "Si50": [2.47, -1.75, 1.64], "Si53": [2.49, 1.75, 1.63], "Si18": [0.09, 0.0, -3.56], "Si66": [0.1, 0.0, 3.64], "Si33": [-2.53, 1.88, -1.83], "Si34": [-2.57, -1.9, -1.79], "Si59": [-2.68, 1.91, 1.84], "Si56": [-2.67, -1.92, 1.9], "Si42": [0.03, 3.84, -0.05], "Si40": [0.0, -3.87, -0.04], "Si28": [2.79, -1.9, -1.94], "Si27": [2.84, 1.92, -2.11], "Si71": [-1.3, 1.87, 3.72], "Si68": [-1.3, -1.88, 3.81], "Si77": [1.09, 0.0, 5.81]}}, "change of HSE06's formation energy in a cell of twice the area, eV": 0.1, "higher_forms_without_the_electronic_search": {"HSE06": [{"eV_higher": 0.22, "net_spin_moment_mu_B": 0, "new_bonds_angstrom": {"Si29–Si44": 2.62}}], "r²SCAN": [{"eV_higher": 0.16, "net_spin_moment_mu_B": 0, "new_bonds_angstrom": {"Si29–Si44": 2.64}}, {"eV_higher": 0.39, "net_spin_moment_mu_B": 0, "new_bonds_angstrom": {"Si44–Si45": 2.61, "Si45–Si49": 2.63}, "broken_bonds_angstrom": {"Si34–Si45": 2.75, "Si40–Si45": 2.89}}, {"eV_higher": 0.67, "net_spin_moment_mu_B": 0, "new_bonds_angstrom": {"Si1–Si29": 2.4, "Si18–Si44": 2.54, "Si18–Si45": 2.58}, "broken_bonds_angstrom": {"Si1–Si18": 3.7, "Si18–Si23": 2.67}}]}}], "HSE06's levels beyond that range, without the electronic search, eV": {"−2/−3": 1.55}, "charges_tried_and_not_held": {"r²SCAN": {"−3": "the charge or a change of bonds went elsewhere in the stack", "−4": "an electron lay in the stack's own empty states, wholly or in part"}}, "agreement_of_the_functionals": {"formation_energies_of_one_sign": "5 of 5"}, "run_times": ["r²SCAN relaxation in our DFT code (290 atoms): 198 s on 16 vCPUs (AMD EPYC).", "search of the defect's forms with the learned potential PET-MAD, 2 runs (289 atoms): 304 to 393 s each on 16 vCPUs (Intel Xeon).", "r²SCAN single point with a search for lower states in our DFT code (290 atoms): 184 s on 32 vCPUs (AMD EPYC).", "r²SCAN rough single points on the proposed forms in our DFT code, 5 runs (289 atoms): 271 to 376 s each on 16 vCPUs (AMD EPYC 9755, Intel Xeon 6975P-C).", "r²SCAN relaxation in our DFT code, 65 runs (289 atoms): 15 to 69 s each on one H100.", "relaxations with a learned potential, and not DFT, 10 runs (289 atoms): 7 to 21 s each on one shared H100.", "r²SCAN single point with a search for lower states in our DFT code, 5 runs (289 atoms): 19 to 32 s each on one H100.", "HSE06 relaxation in our DFT code (290 atoms): 464 s on 32 vCPUs (AMD EPYC).", "HSE06 single point with a search for lower states in our DFT code (290 atoms): 86 s on one H200.", "HSE06 relaxation in our DFT code, 17 runs (289 to 580 atoms): 25 to 177 s each on one H100.", "HSE06 single point with a search for lower states in our DFT code, 12 runs (289 atoms): 63 to 130 s each on one H100.", "HISS single point with a search for lower states in our DFT code, 5 runs (289 atoms): 80 to 100 s each on one H100.", "HISS single point with a search for lower states in our DFT code (290 atoms): 100 s on one H200.", "TASK single point with a search for lower states in our DFT code, 4 runs (289 atoms): 20 to 33 s each on one H100.", "TASK single point with a search for lower states in our DFT code, 2 runs (289 to 290 atoms): 185 to 464 s each on 32 vCPUs (AMD EPYC, AMD EPYC 9755)."]}